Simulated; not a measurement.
{"molecule": "CoO(OH)2", "what": "How dihydroxooxocobalt ionises, takes up an electron and breaks into ions, in the gas", "formula": "H2CoO3", "ligands": {"OH": "hydroxo"}, "about": "Each species is calculated as one molecule in vacuum, in its lowest form found. Molecules are chosen to fill series, and some have never been made.", "series": ["The ions of MO(OH)2, in the gas", "The ions of Co(O)X2, in the gas", "The ions of CoO(OH)ₙ, in the gas", "Ions by the loss of O from MO(OH)2, in the gas", "Ions by the loss of O from Co(O)X2, in the gas", "Ions by the loss of O from CoO(OH)ₙ, in the gas", "Ions by the loss of OH from MO(OH)2, in the gas", "Ions by the loss of X from Co(O)X2, in the gas"], "method": {"program": "PySCF 2.15.1, with density fitting. Our own code converges most of its orbitals, by direct minimisation, moves the atoms, and does some of its sums in a faster order.", "structures": "Relaxed in ωB97X-D3(BJ) and def2-TZVP (def2-SVP on C and H past 12 atoms), with core potentials beyond Kr, and with diffuse s and p functions for an anion. Differences of its forces gave the harmonic vibrations. Hirshfeld's charges and spins rest on spherical, spin-restricted Hartree–Fock atoms in their ground configurations, with fractional fillings.", "search": "A neutral's shapes, conformers and spins were searched with the learned potential OrbMol-v2, and then with DFT. Each ion was relaxed in its likely spins, first in def2-SVP, from the neutral's structure, from forms that the potential proposed and, with up to 8 atoms, from stretched and bent ones. It's the lowest form that any start reached, even if its bonds changed. Other isomers weren't searched for, and may lie lower.", "energies": "Differences of single points on those structures, with all electrons and scalar relativity (X2C), in x2c-TZVPPall with diffuse s, p and d functions (on H, x2c-TZVPall with a diffuse s). Each electronic state is the lowest found in ωB97X-D3(BJ), and the other methods start from it. Open shells are unrestricted, and so is a singlet where that was found to lower it. The main method is ωB97M-V, whose VV10 term is added after convergence, and B2GP-PLYP is a double hybrid. Each species has the spin that is lowest in ωB97M-V, unless all three other functionals put another lower. PBE0, and r²SCAN more so, tend to spread a hole or an extra electron too widely, which makes such ions too stable. An anion counts only if it holds its electron, in ωB97M-V and at its own structure, since the energy of one that doesn't depends on the basis.", "CCSD(T)": "On BHandHLYP's determinant of the same state, in x2c-QZVPPall with diffuse s to f functions (on H, x2c-TZVPPall with diffuse s and p). The empty orbitals are cut to the natural ones with fillings over about 10⁻⁴, and MP2 adds the rest. The valence is correlated, with the outer core of groups 1 to 12 and the filled d shell of groups 13 and 14. It isn't extrapolated to a complete basis.", "shared_terms": "Every method's value includes the same spin–orbit shift, from two-component X2C with Boettger's screening, in a split-valence basis, with 30% exact and 70% non-collinear Slater exchange, whose spin part is scaled where a transition metal's spin would otherwise change. In tests that scaling itself lowered a state by up to 0.14 eV (2% of an ionisation energy), and which states had it isn't recorded. The shift can also miss much of a degenerate level's lowering, which matters most in small radicals of heavy metals. Adiabatic values and thresholds are for 0 K, with the same unscaled zero-point energies. Vertical ones have none. An affinity is positive where the anion lies below the neutral.", "neutrals_whose_search_was_refined_in_PBE0-D3(BJ)_in_dft": ["OH"]}, "checks_against_measurements": ["On 24 measured vertical ionisation energies of transition metals' compounds (d⁰ and d¹⁰ halides and oxides, metallocenes and two carbonyls), ωB97M-V is off by a mean of 0.22 eV (2.3%), which passes the limit of 5% that was set beforehand, as do its trends. It had no case like this one, so this counts as unchecked.", "On 23 measured adiabatic ionisation energies of transition metals' compounds (small oxides, carbonyls, Cp compounds and three monofluorides), ωB97M-V is off by a mean of 0.22 eV (2.9%), which passes the limit of 5% that was set beforehand, as do its trends. It had no case like this one, so this counts as unchecked.", "On 36 measured adiabatic electron affinities of transition metals' compounds (mostly oxides and carbonyls, with only two halides), ωB97M-V is off by a mean of 0.20 eV (9.8%), which passes the limit of 12% that was set beforehand, as do its trends. It had no case like this one, so this counts as unchecked.", "On 14 measured vertical detachment energies (two thirds of them of metal halides' closed-shell anions), ωB97M-V is off by a mean of 0.13 eV (2.7%), but that is too few to judge. It gave no value for 1 more. Its mean signed error is -2.0%, and its largest is 0.22 eV. Its differences between related molecules are 17% off, and 5 of the 5 that are clearly not zero have the right sign. The other methods' mean errors are PBE0-D3(BJ) 11.1% on 14, r²SCAN-D4 15.0% on 14, B2GP-PLYP-D3(BJ) 5.4% on 14, CCSD(T) 1.2% on 14.", "On 16 measured thresholds of dissociative ionisation (of halomethanes, three hydrides and three carbonyls), ωB97M-V is off by a mean of 0.25 eV (2.1%), which passes the limit of 3% that was set beforehand, as do its trends. It had no case like this one, so this counts as unchecked.", "Vertical affinities and the other thresholds have no check of their own."], "check_of_the_search": "120 of these molecules, of up to 25 atoms, were drawn at random and calculated again from other starts, with twice the search. Of 63 main-group ones, 59 kept their ionisation energies and adiabatic affinity within 0.05 eV (about 0.5% of an ionisation energy), and in 1 a value changed by over 0.2 eV or only one search found the ion. Of 57 with a transition metal, 54 kept their ionisation energies and adiabatic affinity within 0.05 eV (about 0.5% of an ionisation energy), and in none a value changed by over 0.2 eV or only one search found the ion.", "check_in_a_second_code": "Psi4 1.11 repeated ωB97M-V's single points for 56 small molecules drawn at random, from its own first guess and with no search for the electronic state. Of 99 adiabatic ionisation energies and affinities, 88 agree within 0.02 eV (about 0.2% of an ionisation energy, or 1% of an affinity), and 9 differ by over 0.1 eV. In 8 of those Psi4's total energies are the higher, as they would be if it stopped in a higher state. The median difference is 0.3 meV. ", "doubts": ["Some of these results are doubtful; see the notes after them."], "ionisation": {"vertical_ionisation_energy": {"eV": {"ωB97M-V": 10.7, "PBE0-D3(BJ)": 10.44, "r²SCAN-D4": 10.15, "B2GP-PLYP-D3(BJ)": 11.38, "CCSD(T)": 10.76}, "agreement": "They agree on its sign, and span 1.23 eV (11% of ωB97M-V's).", "of_which_eV": {"spin–orbit": 0.0}}, "adiabatic_ionisation_energy": {"the_ion_is": "rearranged", "eV": {"ωB97M-V": 9.42, "PBE0-D3(BJ)": 9.6, "r²SCAN-D4": 10.74, "B2GP-PLYP-D3(BJ)": 9.33, "CCSD(T)": 10.35}, "agreement": "They agree on its sign, and span 1.41 eV (15% of ωB97M-V's).", "of_which_eV": {"zero-point": 0.01, "spin–orbit": -0.01}}, "the_ion's_relaxation_from_the_neutral's_structure_in_ωB97M-V_eV": -1.28, "the_orbital_that_is_emptied_in_ωB97M-V": {"percent_on": {"Co 3d": 84, "Co 4s": 9, "O 2p": 7}, "rms_radius_Å": 0.9, "without_that_electron_it_is_a": "quintet"}, "notes": ["CoO(OH)2⁺ has 1 stretched or broken Co–O bond (2.80 Å) and 1 new O–O contact at a bonding distance (1.30 Å).", "A spectrum is unlikely to show the adiabatic value, since that form is so unlike the neutral, and a barrier may lie between them.", "In the search's def2-SVP, the lowest form with the neutral's bonds is a quintet 1.6 eV higher, which may not be a minimum."]}, "attachment": {"vertical_electron_affinity": {"eV": {"ωB97M-V": 2.35, "PBE0-D3(BJ)": 2.12, "r²SCAN-D4": 1.63, "B2GP-PLYP-D3(BJ)": 2.91, "CCSD(T)": 2.2}, "agreement": "They agree on its sign, and span 1.28 eV (54% of ωB97M-V's).", "of_which_eV": {"spin–orbit": 0.0}}, "adiabatic_electron_affinity": {"eV": {"ωB97M-V": 3.34, "PBE0-D3(BJ)": 3.07, "r²SCAN-D4": 2.54, "B2GP-PLYP-D3(BJ)": 3.43, "CCSD(T)": 3.11}, "agreement": "They agree on its sign, and span 0.89 eV (27% of ωB97M-V's).", "of_which_eV": {"zero-point": 0.05, "spin–orbit": 0.0}}, "anion's_vertical_detachment_energy": {"eV": {"ωB97M-V": 3.92, "PBE0-D3(BJ)": 3.72, "r²SCAN-D4": 3.44, "B2GP-PLYP-D3(BJ)": 3.99, "CCSD(T)": 4.03}, "agreement": "They agree on its sign, and span 0.59 eV (15% of ωB97M-V's).", "of_which_eV": {"spin–orbit": 0.0}}, "the_ion's_relaxation_from_the_neutral's_structure_in_ωB97M-V_eV": -0.94, "the_extra_electron's_orbital_in_the_relaxed_anion_in_ωB97M-V": {"percent_on": {"O 2p": 91, "Co 3d": 7}, "rms_radius_Å": 1.2, "without_that_electron_it_is_a": "quartet"}}, "breaking": {"a_threshold_is": "The least energy that an electron has to bring, for two parts at rest in their lowest forms. An ion can appear later than that, since no barrier or rate of breaking is calculated, and attachment happens only at the molecule's resonances, which aren't calculated either. A negative threshold means that the step gives out energy. To break a bond into neutrals or an ion pair, an electron usually has to excite the molecule first, which can take several eV more than the energy given. Only the breaks that are listed were calculated, and another, such as one within a ligand or the loss of H2 or HX, may need less.", "breaks": [{"parts": [{"species": "Co(OH)2", "name": "dihydroxocobalt", "spins": {"Co(OH)2": "quartet", "Co(OH)2⁺": "quintet", "Co(OH)2⁻": "triplet"}, "in_ωB97M-V_eV": {"adiabatic ionisation energy": 9.49, "adiabatic electron affinity": 1.29}}, {"species": "O", "name": "oxygen atom", "spins": {"O": "triplet", "O⁺": "quartet", "O⁻": "doublet"}, "in_ωB97M-V_eV": {"adiabatic ionisation energy": 13.79, "adiabatic electron affinity": 1.47}}], "thresholds": [{"bond dissociation energy at 0 K": "CoO(OH)2 → Co(OH)2 + O", "eV": {"ωB97M-V": 1.92, "PBE0-D3(BJ)": 2.28, "r²SCAN-D4": 3.47, "B2GP-PLYP-D3(BJ)": 1.61, "CCSD(T)": 2.61}, "agreement": "They agree on its sign, and span 1.86 eV (97% of ωB97M-V's).", "of_which_eV": {"zero-point": -0.13, "spin–orbit": -0.01}}, {"dissociative ionisation": "e⁻ + CoO(OH)2 → Co(OH)2⁺ + O + 2 e⁻", "eV": {"ωB97M-V": 11.42, "PBE0-D3(BJ)": 11.46, "r²SCAN-D4": 12.34, "B2GP-PLYP-D3(BJ)": 11.03, "CCSD(T)": 12.0}, "agreement": "They agree on its sign, and span 1.31 eV (11% of ωB97M-V's).", "of_which_eV": {"zero-point": -0.15, "spin–orbit": -0.01}, "dissociation_energy_of_CoO(OH)2⁺_into_these_in_ωB97M-V_eV": 2.0}, {"dissociative ionisation": "e⁻ + CoO(OH)2 → Co(OH)2 + O⁺ + 2 e⁻", "eV": {"ωB97M-V": 15.71, "PBE0-D3(BJ)": 16.11, "r²SCAN-D4": 17.16, "B2GP-PLYP-D3(BJ)": 15.26, "CCSD(T)": 16.11}, "agreement": "They agree on its sign, and span 1.90 eV (12% of ωB97M-V's).", "of_which_eV": {"zero-point": -0.13, "spin–orbit": -0.01}, "dissociation_energy_of_CoO(OH)2⁺_into_these_in_ωB97M-V_eV": 6.29}, {"dissociative attachment": "e⁻ + CoO(OH)2 → Co(OH)2⁻ + O", "eV": {"ωB97M-V": 0.64, "PBE0-D3(BJ)": 1.03, "r²SCAN-D4": 2.1, "B2GP-PLYP-D3(BJ)": 0.54, "CCSD(T)": 1.29}, "agreement": "They agree on its sign, and span 1.56 eV (244% of ωB97M-V's).", "of_which_eV": {"zero-point": -0.15, "spin–orbit": -0.01}, "dissociation_energy_of_CoO(OH)2⁻_into_these_in_ωB97M-V_eV": 3.97}, {"dissociative attachment": "e⁻ + CoO(OH)2 → Co(OH)2 + O⁻", "eV": {"ωB97M-V": 0.45, "PBE0-D3(BJ)": 0.91, "r²SCAN-D4": 1.98, "B2GP-PLYP-D3(BJ)": 0.23, "CCSD(T)": 1.22}, "agreement": "They agree on its sign, and span 1.75 eV (389% of ωB97M-V's).", "of_which_eV": {"zero-point": -0.13, "spin–orbit": -0.01}, "dissociation_energy_of_CoO(OH)2⁻_into_these_in_ωB97M-V_eV": 3.79}, {"ion pair": "e⁻ + CoO(OH)2 → Co(OH)2⁺ + O⁻ + e⁻", "eV": {"ωB97M-V": 9.95, "PBE0-D3(BJ)": 10.09, "r²SCAN-D4": 10.85, "B2GP-PLYP-D3(BJ)": 9.66, "CCSD(T)": 10.61}, "agreement": "They agree on its sign, and span 1.19 eV (12% of ωB97M-V's).", "of_which_eV": {"zero-point": -0.15, "spin–orbit": -0.01}}]}, {"parts": [{"species": "CoO(OH)", "name": "hydroxooxocobalt", "spins": {"CoO(OH)": "quintet", "CoO(OH)⁺": "quartet", "CoO(OH)⁻": "quartet"}, "in_ωB97M-V_eV": {"adiabatic ionisation energy": 10.45, "adiabatic electron affinity": 2.48}}, {"species": "OH", "name": "hydroxyl radical", "spins": {"OH": "doublet", "OH⁺": "triplet", "OH⁻": "singlet"}, "in_ωB97M-V_eV": {"adiabatic ionisation energy": 12.98, "adiabatic electron affinity": 1.7}}], "thresholds": [{"bond dissociation energy at 0 K": "CoO(OH)2 → CoO(OH) + OH", "eV": {"ωB97M-V": 2.06, "PBE0-D3(BJ)": 2.14, "r²SCAN-D4": 2.82, "B2GP-PLYP-D3(BJ)": 1.33, "CCSD(T)": 2.42}, "agreement": "They agree on its sign, and span 1.49 eV (72% of ωB97M-V's).", "of_which_eV": {"zero-point": -0.19, "spin–orbit": -0.01}}, {"dissociative ionisation": "e⁻ + CoO(OH)2 → CoO(OH)⁺ + OH + 2 e⁻", "eV": {"ωB97M-V": 12.51, "PBE0-D3(BJ)": 12.48, "r²SCAN-D4": 13.11, "B2GP-PLYP-D3(BJ)": 12.29, "CCSD(T)": 13.1}, "agreement": "They agree on its sign, and span 0.82 eV (7% of ωB97M-V's).", "of_which_eV": {"zero-point": -0.2, "spin–orbit": 0.0}, "dissociation_energy_of_CoO(OH)2⁺_into_these_in_ωB97M-V_eV": 3.09}, {"dissociative ionisation": "e⁻ + CoO(OH)2 → CoO(OH) + OH⁺ + 2 e⁻", "eV": {"ωB97M-V": 15.04, "PBE0-D3(BJ)": 15.1, "r²SCAN-D4": 15.81, "B2GP-PLYP-D3(BJ)": 14.26, "CCSD(T)": 15.34}, "agreement": "They agree on its sign, and span 1.55 eV (10% of ωB97M-V's).", "of_which_eV": {"zero-point": -0.23, "spin–orbit": -0.01}, "dissociation_energy_of_CoO(OH)2⁺_into_these_in_ωB97M-V_eV": 5.62}, {"dissociative attachment": "e⁻ + CoO(OH)2 → CoO(OH)⁻ + OH", "eV": {"ωB97M-V": -0.42, "PBE0-D3(BJ)": -0.08, "r²SCAN-D4": 0.65, "B2GP-PLYP-D3(BJ)": -0.82, "CCSD(T)": 0.06}, "agreement": "They disagree on its sign, and span 1.47 eV (350% of ωB97M-V's).", "of_which_eV": {"zero-point": -0.19, "spin–orbit": -0.01}, "dissociation_energy_of_CoO(OH)2⁻_into_these_in_ωB97M-V_eV": 2.92}, {"dissociative attachment": "e⁻ + CoO(OH)2 → CoO(OH) + OH⁻", "eV": {"ωB97M-V": 0.36, "PBE0-D3(BJ)": 0.56, "r²SCAN-D4": 1.21, "B2GP-PLYP-D3(BJ)": -0.41, "CCSD(T)": 0.64}, "agreement": "They disagree on its sign, and span 1.62 eV (450% of ωB97M-V's).", "of_which_eV": {"zero-point": -0.19, "spin–orbit": -0.01}, "dissociation_energy_of_CoO(OH)2⁻_into_these_in_ωB97M-V_eV": 3.69}, {"ion pair": "e⁻ + CoO(OH)2 → CoO(OH)⁺ + OH⁻ + e⁻", "eV": {"ωB97M-V": 10.8, "PBE0-D3(BJ)": 10.9, "r²SCAN-D4": 11.5, "B2GP-PLYP-D3(BJ)": 10.55, "CCSD(T)": 11.32}, "agreement": "They agree on its sign, and span 0.95 eV (9% of ωB97M-V's).", "of_which_eV": {"zero-point": -0.19, "spin–orbit": 0.0}}]}], "notes": ["In ωB97M-V the lowest dissociative ionisation here is e⁻ + CoO(OH)2 → Co(OH)2⁺ + O + 2 e⁻, at 11.42 eV. It's the lowest in the other methods too.", "In ωB97M-V the lowest dissociative attachment here is e⁻ + CoO(OH)2 → CoO(OH)⁻ + OH, at -0.42 eV. It's the lowest in the other methods too."]}, "structures": [{"species": "CoO(OH)2", "spin": "quartet", "⟨S²⟩_in_ωB97M-V": 3.78, "spins_relaxed": ["doublet", "quartet", "sextet"], "electronic_energies_of_other_low_spins_over_this_one_eV": {"sextet": {"ωB97M-V": 0.4, "PBE0-D3(BJ)": 0.43, "r²SCAN-D4": 0.76, "B2GP-PLYP-D3(BJ)": 0.32}, "doublet": {"ωB97M-V": 0.44, "PBE0-D3(BJ)": 0.54, "r²SCAN-D4": 0.77, "B2GP-PLYP-D3(BJ)": 0.36, "note": "This is a mixture of spins (⟨S²⟩ is 1.77 in ωB97M-V), so the pure doublet's gap may differ much."}}, "starts_relaxed": {"by the learned potential": 102, "by DFT": 17}, "in_ωB97X-D3(BJ)": {"parts": [{"part": "Co", "count": 1, "Hirshfeld_charge_e": 0.52, "Hirshfeld_spin": 1.93}, {"part": "O", "count": 1, "distances_Å": {"Co–O": 1.577}, "Hirshfeld_charge_e": -0.22, "Hirshfeld_spin": 0.77}, {"part": "OH", "count": 2, "distances_Å": {"Co–O": 1.731}, "Hirshfeld_charge_e": -0.15, "Hirshfeld_spin": 0.15}], "angles_degrees": {"O–Co–O": [107, 145]}, "zero_point_energy_eV": 0.81, "harmonic_wavenumbers_cm⁻¹": "181 209 214 350 400 673 687 747 817 965 3910 3914", "atoms_Å": "Co 0.000 0.000 0.000; O -0.031 -1.460 0.596; O 0.867 -0.075 -1.496; H 1.256 -0.879 -1.847; O -0.841 1.026 1.111; H -1.236 0.717 1.929"}}, {"species": "CoO(OH)2⁺", "spin": "triplet", "⟨S²⟩_in_ωB97M-V": 2.96, "spins_relaxed": ["singlet", "triplet", "quintet"], "starts_relaxed": {"by the learned potential": 70, "by DFT": 16}, "in_ωB97X-D3(BJ)": {"parts": [{"part": "Co", "count": 1, "Hirshfeld_charge_e": 0.75, "Hirshfeld_spin": 2.66}, {"part": "O", "count": 1, "distances_Å": {"Co–O": 1.979}, "Hirshfeld_charge_e": 0.0, "Hirshfeld_spin": -0.55}, {"part": "OH", "count": 1, "distances_Å": {"Co–O": 2.802}, "Hirshfeld_charge_e": 0.34, "Hirshfeld_spin": -0.39}, {"part": "OH", "count": 1, "distances_Å": {"Co–O": 1.714}, "Hirshfeld_charge_e": -0.1, "Hirshfeld_spin": 0.28}], "angles_degrees": {"O–Co–O": [25, 166, 169]}, "zero_point_energy_eV": 0.818, "harmonic_wavenumbers_cm⁻¹": "80 116 231 245 386 463 654 799 1304 1486 3568 3860", "atoms_Å": "Co 0.000 0.000 0.000; O 0.924 -1.628 -0.643; O 1.261 -1.629 -1.899; H 1.703 -2.497 -2.054; O -0.808 1.250 0.850; H -1.115 2.107 0.535"}}, {"species": "CoO(OH)2⁻", "spin": "quintet", "⟨S²⟩_in_ωB97M-V": 6.03, "spins_relaxed": ["singlet", "triplet", "quintet"], "starts_relaxed": {"by the learned potential": 56, "by DFT": 17}, "in_ωB97X-D3(BJ)": {"parts": [{"part": "Co", "count": 1, "Hirshfeld_charge_e": 0.28, "Hirshfeld_spin": 2.86}, {"part": "O", "count": 1, "distances_Å": {"Co–O": 1.663}, "Hirshfeld_charge_e": -0.54, "Hirshfeld_spin": 0.79}, {"part": "OH", "count": 2, "distances_Å": {"Co–O": 1.867}, "Hirshfeld_charge_e": -0.37, "Hirshfeld_spin": 0.18}], "angles_degrees": {"O–Co–O": [118, 121]}, "zero_point_energy_eV": 0.764, "harmonic_wavenumbers_cm⁻¹": "150 169 175 333 352 536 573 674 681 876 3902 3903", "atoms_Å": "Co 0.000 0.000 0.000; O 0.019 -1.537 0.636; O 0.809 0.373 -1.641; H 1.196 -0.421 -2.017; O -0.823 1.408 0.910; H -1.191 1.104 1.742"}}], "notes_on_the_results": {"doubts": ["ωB97M-V is 0.93 eV from CCSD(T) for the adiabatic ionisation energy (and over 0.35 eV for 10 thresholds), so the main value is unsure.", "CCSD(T) is unsure, since its triples move it by 1.17 eV for e⁻ + CoO(OH)2 → Co(OH)2 + O⁺ + 2 e⁻ (and over 0.6 eV for the adiabatic ionisation energy and 8 more thresholds).", "The double hybrid lies 0.78 eV outside the other functionals' range for e⁻ + CoO(OH)2 → CoO(OH) + OH⁺ + 2 e⁻ (and over 0.6 eV for the vertical ionisation energy and 2 more thresholds). Either side may be wrong, as where one determinant describes a species badly.", "In ωB97M-V, CoO(OH)2⁺ is a mixture of spins (⟨S²⟩ is 2.96, against 2.00 for a pure triplet), and no energy is corrected for that.", "In the reference determinant of CCSD(T), Co(OH)2⁻ is a mixture of spins (⟨S²⟩ is 2.36, against 2.00 for a pure triplet), which makes CCSD(T) and B2GP-PLYP-D3(BJ) less sure.", "The sextet of CoO(OH)⁺ lies too close to its quartet to be sure of its spin.", "In ωB97M-V, CoO(OH)⁺ is a mixture of spins (⟨S²⟩ is 4.56, against 3.75 for a pure quartet), and no energy is corrected for that.", "In the reference determinant of B2GP-PLYP-D3(BJ), CoO(OH)2⁺ at the neutral's structure is a mixture of spins (⟨S²⟩ is 6.64, against 6.00 for a pure quintet), which makes B2GP-PLYP-D3(BJ) less sure.", "In B2GP-PLYP-D3(BJ), CoO(OH)2⁺ at the neutral's structure slid away from the electronic state that it started in.", "In ωB97M-V, CoO(OH)2 at the anion's structure is a mixture of spins (⟨S²⟩ is 4.40, against 3.75 for a pure quartet), and no energy is corrected for that.", "In r²SCAN-D4 the adiabatic ionisation energy is above the vertical one, by up to 0.59 eV in electronic energy, which a method's own lowest structures and states couldn't give. These are single points on ωB97X-D3(BJ)'s, so at least one of the two values is poor there."]}, "run_times": ["search over shapes, conformers and spins, with the learned potential OrbMol-v2, 3 runs (4 to 6 atoms): 14 to 41 s each on 4 vCPUs (AMD EPYC, Intel Xeon).", "ωB97X-D3(BJ) relaxations of a neutral species, with its vibrations, and its single points in four functionals and with spin–orbit coupling, and its ions at that structure, its Hartree–Fock orbitals and its dipole in small fields, in PySCF, 5 runs (1 to 6 atoms): 21 to 2,045 s each on 4 vCPUs (AMD EPYC).", "CCSD(T) in a quadruple-zeta basis, in PySCF, 6 runs (6 atoms): 420 to 807 s each on 16 vCPUs (AMD EPYC, Intel Xeon).", "search over the ions' shapes, conformers and spins, with the learned potential OrbMol-v2, 3 runs (4 to 6 atoms): 25 to 86 s each on 4 vCPUs (AMD EPYC).", "ωB97X-D3(BJ) relaxations of a cation, with its vibrations, and its single points in four functionals and with spin–orbit coupling, in PySCF, 5 runs (1 to 6 atoms): 7 to 1,217 s each on 4 vCPUs (AMD EPYC).", "ωB97X-D3(BJ) relaxations of an anion, with its vibrations, and its single points in four functionals and with spin–orbit coupling, in PySCF, 5 runs (1 to 6 atoms): 10 to 1,691 s each on 4 vCPUs (AMD EPYC).", "CCSD(T) in a quadruple-zeta basis, in PySCF, 12 runs (4 to 5 atoms): 138 to 580 s each on 8 vCPUs (AMD EPYC, Intel Xeon).", "CCSD(T) in a quadruple-zeta basis, in PySCF, 6 runs (1 to 2 atoms): 5 to 10 s each on 4 vCPUs (AMD EPYC)."]}